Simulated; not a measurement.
{"formula": "Na2Cu2NpSe4", "space_group": "C2/m", "property": "electric field gradients and quadrupole couplings", "method": {"name": "r²SCAN", "program": "dft", "known_error": "In our tests on 74 crystals, none a known magnet or with a U, 83 quadrupole couplings lay typically 10% from the measured ones, but small ones can be far off, and in four salts with nearly degenerate d orbitals Fe's Mössbauer splittings were mostly 1.6 to 3 times too large."}, "notes": ["The gradients are for atoms at rest. Vzz is the tensor's principal value of largest size. A coupling is the size of eQVzz/h, for the isotope's tabulated quadrupole moment Q (Stone, IAEA, INDC(NDS)-0833, 2021). A site's number counts its element's sites in the structure's order.", "Spin–orbit coupling is left out, which can move the gradients at and beside Np. In our tests it moved some heavy elements' by next to nothing, and Bi's in Bi₂Se₃ by over half.", "The gradients are those of the magnetic state, whose order, uneven filling of the orbitals or slight distortion can give a site a gradient or an asymmetry that the structure's symmetry forbids. Where it makes a site's atoms differ, the largest is given. An NQR line leaves out the hyperfine field of that order, which would split it.", "The remaining notes are on the crystal's structure and ground state.", "A partly filled 5f shell has several states in r²SCAN, and a calculation can end in one that is up to 0.1 eV per atom above the lowest, with another gap and another ranking of the magnetic orders.", "The ground state's moments on neptunium are the spins alone, without the orbital moments that spin–orbit coupling brings. The real moments on neptunium, and their order, may be quite different, or they may vanish.", "r²SCAN puts the filled 5f levels of neptunium too high and the empty ones too low, so the real gap may be much wider than r²SCAN's.", "r²SCAN can choose the wrong magnetic order, or give one to a crystal that really has none."], "caution": "Some of these results are doubtful; see the notes after them.", "structure": {"cell": {"a": 14.564, "b": 4.007, "c": 7.553, "beta": 113.4}, "sites": [["Na", "4i", 0.1338, 0, 0.5679], ["Cu", "4i", 0.3145, 0, 0.0065], ["Np", "2a", 0, 0, 0], ["Se", "4i", 0.2101, 0, 0.203], ["Se", "4i", 0.4849, 0, 0.2541]], "relaxed_in": "r²SCAN", "starting_structure": "a calculated one from the Open Quantum Materials Database"}, "values": {"sites": {"Na": {"Vzz_1e21_V_per_m2": 0.4, "asymmetry": 0.47, "isotope": "23Na", "quadrupole_coupling_size_MHz": 1.01, "highest_NQR_line_MHz": 0.525}, "Cu": {"Vzz_1e21_V_per_m2": 1.4, "asymmetry": 0.9, "Vzz_axis": "at 38° to its shortest bond (to Se)", "isotope": "63Cu", "quadrupole_coupling_size_MHz": 7.43, "highest_NQR_line_MHz": 4.18}, "Np": {"Vzz_1e21_V_per_m2": null}, "Se1": {"Vzz_1e21_V_per_m2": -9.74, "asymmetry": 0.5}, "Se2": {"Vzz_1e21_V_per_m2": 8.84, "asymmetry": 0.21}}}, "ground_state": {"method": "r²SCAN", "program": "dft", "energy_above_hull_meV_per_atom": 0, "magnetic_order": "antiferromagnetic"}, "notes_on_the_results": {"notes": ["In 10²¹ V/m², Vzz comes out as −3.24 (asymmetry 0.86) at Np. That isn't given as a value, since the f shell may be partly filled, and this calculation can't be relied on for which of its orbitals are filled.", "By Löwdin's projections, Cu's d orbitals hold 9.79 electrons, and dxy + dx²−y² − (dxz + dyz)/2 − dz² is +0.02, with z along the axis of Vzz. These counts move charge from anions to cations, so they compare only between sites with like neighbours, and to about 0.03 electron. A positive imbalance makes Vzz more positive, but uneven p orbitals, which aren't counted, often outweigh it.", "Where the asymmetry is near 1, Vzz's sign and axis say little.", "The remaining notes are on the crystal's structure and ground state.", "The ground state's band edges weren't searched for again with spin–orbit coupling, so its gap with that may be too wide."]}, "run_times": {"this_property": ["r²SCAN single point with electric field gradients (18 atoms, 120 k-points, spin-polarised): 10 min on 16 vCPUs (Intel Xeon).", "r²SCAN single point (18 atoms, 120 k-points, spin-polarised): 15 min on 16 vCPUs (Intel Xeon).", "Together these used 6.8 vCPU-hours."]}}